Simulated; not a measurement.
{"series": "Ions by the loss of Me from M(allyl)Me3, in the gas", "what_changes": "the central atom, M", "about": "These values are gathered from the members' own records, and the series may have further members that aren't given here. A pair of members is compared in the methods that have both. The methods disagree on it if two put it in opposite orders, each by more than any stated margin, and it's otherwise too close to tell if one is within that margin. Signs are counted likewise. A percentage is null where the mean size is within the margin. Agreement between methods doesn't show that they're right.", "quantities": [{"quantity": "the threshold at 0 K of dissociative attachment, with the electron on what is lost, in eV", "methods_and_checks": ["A threshold is the least energy that an electron has to bring for the parts at rest, with no barrier or resonance calculated, and a negative one means that the step gives out energy. Single points in PySCF, in a triple-zeta basis with diffuse functions (quadruple zeta for CCSD(T)), on ωB97X-D3(BJ) structures, with a shared spin–orbit shift and, unless the value is vertical, zero-point energy. A member may never have been made. Each ion has the lowest form that any start reached. Other isomers weren't searched for, and may lie lower. Thresholds of attachment aren't checked against measurements."], "members": [{"member": "e⁻ + Si(allyl)Me3 → Si(allyl)Me2 + CH3⁻", "ωB97M-V": 3.79, "PBE0-D3(BJ)": 3.7, "r²SCAN-D4": 3.6, "B2GP-PLYP-D3(BJ)": 3.88, "CCSD(T)": 3.84}, {"member": "e⁻ + Ge(allyl)Me3 → Ge(allyl)Me2 + CH3⁻", "ωB97M-V": 3.36, "PBE0-D3(BJ)": 3.38, "r²SCAN-D4": 3.25, "B2GP-PLYP-D3(BJ)": 3.42, "CCSD(T)": 3.4}, {"member": "e⁻ + Sn(allyl)Me3 → Sn(allyl)Me2 + CH3⁻", "ωB97M-V": 2.9, "PBE0-D3(BJ)": 2.91, "r²SCAN-D4": 2.75, "B2GP-PLYP-D3(BJ)": 2.92, "CCSD(T)": 2.91}], "agreement": {"margin": 0.05, "all methods": {"on_each_member's_sign": {"agree": 3, "disagree": 0}, "on_each_pair's_order": {"agree": 3, "disagree": 0}}, "PBE0-D3(BJ) against ωB97M-V": {"on_each_member's_sign": {"agree": 3, "disagree": 0}, "on_each_pair's_order": {"agree": 3, "disagree": 0}, "mean_difference": -0.02, "mean_absolute_difference_as_percent_of_the_mean_size": 1.2, "mean_absolute_difference_in_changes_between_members_as_percent_of_their_mean_size": 12.4}, "r²SCAN-D4 against ωB97M-V": {"on_each_member's_sign": {"agree": 3, "disagree": 0}, "on_each_pair's_order": {"agree": 3, "disagree": 0}, "mean_difference": -0.15, "mean_absolute_difference_as_percent_of_the_mean_size": 4.5, "mean_absolute_difference_in_changes_between_members_as_percent_of_their_mean_size": 9.0}, "B2GP-PLYP-D3(BJ) against ωB97M-V": {"on_each_member's_sign": {"agree": 3, "disagree": 0}, "on_each_pair's_order": {"agree": 3, "disagree": 0}, "mean_difference": 0.0567, "mean_absolute_difference_as_percent_of_the_mean_size": 1.7, "mean_absolute_difference_in_changes_between_members_as_percent_of_their_mean_size": 7.9}, "CCSD(T) against ωB97M-V": {"on_each_member's_sign": {"agree": 3, "disagree": 0}, "on_each_pair's_order": {"agree": 3, "disagree": 0}, "mean_difference": 0.0333, "mean_absolute_difference_as_percent_of_the_mean_size": 1.0, "mean_absolute_difference_in_changes_between_members_as_percent_of_their_mean_size": 4.5}}}, {"quantity": "the threshold at 0 K of dissociative ionisation, in eV", "methods_and_checks": ["A threshold is the least energy that an electron has to bring for the parts at rest, with no barrier or resonance calculated, and a negative one means that the step gives out energy. Single points in PySCF, in a triple-zeta basis with diffuse functions (quadruple zeta for CCSD(T)), on ωB97X-D3(BJ) structures, with a shared spin–orbit shift and, unless the value is vertical, zero-point energy. A member may never have been made. Each ion has the lowest form that any start reached. Other isomers weren't searched for, and may lie lower. The check that follows covers only the members that are marked as within it. On 16 measured thresholds of dissociative ionisation (of halomethanes, three hydrides and three carbonyls), ωB97M-V is off by a mean of 0.25 eV (2.1%), which passes the limit of 3% that was set beforehand, as do its trends."], "members": [{"member": "e⁻ + Si(allyl)Me3 → Si(allyl)Me2⁺ + CH3 + 2 e⁻", "ωB97M-V": 9.7, "PBE0-D3(BJ)": 9.61, "r²SCAN-D4": 9.5, "B2GP-PLYP-D3(BJ)": 9.69, "CCSD(T)": 9.82}, {"member": "e⁻ + Ge(allyl)Me3 → Ge(allyl)Me2⁺ (rearranged) + CH3 + 2 e⁻", "note": "Ge(allyl)Me2⁺ has 1 new Ge–C contact at a bonding distance (2.23 Å). So this value isn't comparable with an intact ion's.", "ωB97M-V": 9.43, "PBE0-D3(BJ)": 9.33, "r²SCAN-D4": 9.23, "B2GP-PLYP-D3(BJ)": 9.4, "CCSD(T)": 9.53}, {"member": "e⁻ + Sn(allyl)Me3 → Sn(allyl)Me2⁺ + CH3 + 2 e⁻", "ωB97M-V": 9.04, "PBE0-D3(BJ)": 8.92, "r²SCAN-D4": 8.79, "B2GP-PLYP-D3(BJ)": 8.95, "CCSD(T)": 9.09}], "agreement": {"margin": 0.05, "all methods": {"on_each_member's_sign": {"agree": 3, "disagree": 0}, "on_each_pair's_order": {"agree": 3, "disagree": 0}}, "PBE0-D3(BJ) against ωB97M-V": {"on_each_member's_sign": {"agree": 3, "disagree": 0}, "on_each_pair's_order": {"agree": 3, "disagree": 0}, "mean_difference": -0.103, "mean_absolute_difference_as_percent_of_the_mean_size": 1.1, "mean_absolute_difference_in_changes_between_members_as_percent_of_their_mean_size": 4.5}, "r²SCAN-D4 against ωB97M-V": {"on_each_member's_sign": {"agree": 3, "disagree": 0}, "on_each_pair's_order": {"agree": 3, "disagree": 0}, "mean_difference": -0.217, "mean_absolute_difference_as_percent_of_the_mean_size": 2.3, "mean_absolute_difference_in_changes_between_members_as_percent_of_their_mean_size": 7.6}, "B2GP-PLYP-D3(BJ) against ωB97M-V": {"on_each_member's_sign": {"agree": 3, "disagree": 0}, "on_each_pair's_order": {"agree": 3, "disagree": 0}, "mean_difference": -0.0433, "mean_absolute_difference_as_percent_of_the_mean_size": 0.5, "mean_absolute_difference_in_changes_between_members_as_percent_of_their_mean_size": 12.1}, "CCSD(T) against ωB97M-V": {"on_each_member's_sign": {"agree": 3, "disagree": 0}, "on_each_pair's_order": {"agree": 3, "disagree": 0}, "mean_difference": 0.09, "mean_absolute_difference_as_percent_of_the_mean_size": 1.0, "mean_absolute_difference_in_changes_between_members_as_percent_of_their_mean_size": 10.6}}}, {"quantity": "the threshold at 0 K of dissociative attachment, with the electron on what remains, in eV", "methods_and_checks": ["A threshold is the least energy that an electron has to bring for the parts at rest, with no barrier or resonance calculated, and a negative one means that the step gives out energy. Single points in PySCF, in a triple-zeta basis with diffuse functions (quadruple zeta for CCSD(T)), on ωB97X-D3(BJ) structures, with a shared spin–orbit shift and, unless the value is vertical, zero-point energy. A member may never have been made. Each ion has the lowest form that any start reached. Other isomers weren't searched for, and may lie lower. Thresholds of attachment aren't checked against measurements."], "members": [{"member": "e⁻ + Si(allyl)Me3 → Si(allyl)Me2⁻ (rearranged) + CH3", "note": "Si(allyl)Me2⁻ has 2 stretched or broken Si–C bonds (2.93, 3.85 Å). So this value isn't comparable with an intact ion's.", "ωB97M-V": 2.9, "PBE0-D3(BJ)": 2.84, "r²SCAN-D4": 2.68, "B2GP-PLYP-D3(BJ)": 2.86, "CCSD(T)": 2.82}, {"member": "e⁻ + Ge(allyl)Me3 → Ge(allyl)Me2⁻ + CH3", "ωB97M-V": 1.98, "PBE0-D3(BJ)": 1.97, "r²SCAN-D4": 1.73, "B2GP-PLYP-D3(BJ)": 1.99, "CCSD(T)": 1.99}, {"member": "e⁻ + Sn(allyl)Me3 → Sn(allyl)Me2⁻ + CH3", "ωB97M-V": 1.19, "PBE0-D3(BJ)": 1.14, "r²SCAN-D4": 0.88, "B2GP-PLYP-D3(BJ)": 1.1, "CCSD(T)": 1.14}], "agreement": {"margin": 0.05, "all methods": {"on_each_member's_sign": {"agree": 3, "disagree": 0}, "on_each_pair's_order": {"agree": 3, "disagree": 0}}, "PBE0-D3(BJ) against ωB97M-V": {"on_each_member's_sign": {"agree": 3, "disagree": 0}, "on_each_pair's_order": {"agree": 3, "disagree": 0}, "mean_difference": -0.04, "mean_absolute_difference_as_percent_of_the_mean_size": 2.0, "mean_absolute_difference_in_changes_between_members_as_percent_of_their_mean_size": 2.9}, "r²SCAN-D4 against ωB97M-V": {"on_each_member's_sign": {"agree": 3, "disagree": 0}, "on_each_pair's_order": {"agree": 3, "disagree": 0}, "mean_difference": -0.26, "mean_absolute_difference_as_percent_of_the_mean_size": 12.9, "mean_absolute_difference_in_changes_between_members_as_percent_of_their_mean_size": 5.3}, "B2GP-PLYP-D3(BJ) against ωB97M-V": {"on_each_member's_sign": {"agree": 3, "disagree": 0}, "on_each_pair's_order": {"agree": 3, "disagree": 0}, "mean_difference": -0.04, "mean_absolute_difference_as_percent_of_the_mean_size": 2.3, "mean_absolute_difference_in_changes_between_members_as_percent_of_their_mean_size": 5.8}, "CCSD(T) against ωB97M-V": {"on_each_member's_sign": {"agree": 3, "disagree": 0}, "on_each_pair's_order": {"agree": 3, "disagree": 0}, "mean_difference": -0.04, "mean_absolute_difference_as_percent_of_the_mean_size": 2.3, "mean_absolute_difference_in_changes_between_members_as_percent_of_their_mean_size": 5.3}}}]}